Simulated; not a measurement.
{"formula": "NbRu4Ga3", "space_group": "Pmmm", "property": "optical response and colour of a metal", "method": {"name": "r²SCAN", "program": "dft", "known_error": "In our tests on 21 metals, its reflectance near 633 nm missed the measured one by 4 percentage points in the median, but by 19 to 28 in copper, TiN and AuAl₂, and in an earlier test by 38 in VN."}, "notes": ["The spectrum is that of independent particles, without local fields or spin–orbit coupling. The free electrons' damping isn't calculated, but taken as 0.1 eV. The transitions between bands are smeared by 0.1 eV, and their lifetimes, which would smooth peaks and dips, are left out.", "A reflectance is a flat surface's at normal incidence, and the colour is that of its mirror reflection in daylight. They and ε are means over polarisations. The film is free-standing and has that mean ε, and the sunlight is AM1.5G. The sphere is far smaller than the wavelength, and a value for a range is a mean over photon energy.", "The lowest plasmon is taken as the first energy at which ε₁ rises through zero with an ε₂ under 2, or under 5 if that zero is sharp. The strongest peak of energy loss can lie far higher. Over 8 eV ε₁ often grazes zero, so the plasmon can be many eV wide, and another zero could have counted. Its energy hasn't been tested against measurement."], "values": {"unscreened_plasma_energy_of_free_electrons_eV": 4.41, "least_unscreened_plasma_energy_over_polarisations_eV": 3.53, "polarisation_of_plasmon_and_onset": "along a", "lowest_plasmon_eV": 21.79, "interband_onset_eV": null, "reflectance_percent": {"450 nm": 53, "550 nm": 51, "633 nm": 49, "650 nm": 49}, "permittivity_at_633_nm": {"ε1": 15, "ε2": 21}, "interband_ε2": {"0.5 eV": 33, "0.75 eV": 18, "1 eV": 14, "1.25 eV": 15, "1.5 eV": 16, "2 eV": 21, "3 eV": 23, "5 eV": 11}, "colour_CIELAB": {"L*": 77, "a*": 0, "b*": -2, "C*": 2}, "sunlight_absorbed_by_an_opaque_piece_percent": 48, "daylight_through_a_10_nm_film_percent": 19, "width_of_hyperbolic_range_eV": 0.0, "absorption_of_a_small_sphere_in_water_um2_per_um3": {"400 to 700 nm": 8.5, "700 to 1350 nm": 5.6}, "mean_interband_ε2_from_800_to_2500_nm": 18}, "structure": {"cell": {"a": 3.099, "b": 4.289, "c": 8.468}, "sites": [["Nb", "1a", 0, 0, 0], ["Ru", "1f", 0.5, 0.5, 0], ["Ru", "1h", 0.5, 0.5, 0.5], ["Ru", "2s", 0.5, 0, 0.2512], ["Ga", "1c", 0, 0, 0.5], ["Ga", "2r", 0, 0.5, 0.2526]], "relaxed_in": "r²SCAN", "starting_structure": "a calculated one from the Alexandria database"}, "ground_state": {"method": "r²SCAN", "program": "dft", "energy_above_hull_meV_per_atom": 53, "magnetic_order": "none"}, "notes_on_the_results": {"notes": ["The free electrons' plasma energy is 4.41 eV (5.4 along a, 4.1 along b and 3.5 along c). The plasmon is given for light polarised along a, where the crystal conducts best. That polarisation's ε₁ first rises through zero at 1.13 eV, but with an ε₂ of 15 that is too damped to count as a plasmon. The lowest zero that is sharp, or has little loss, is the plasmon at 21.79 eV.", "Up to 8 eV, the mean ε₂ of the transitions between bands has local peaks of 24 at 2.8 eV and 11 at 6.2 eV. For light polarised along a, the ε₂ of the transitions between bands is already over 1 at 0.3 eV, the lowest energy that is looked at, so no onset is given. A clear window, in which it stays under 1 just above the plasmon, is looked for only where the plasmon lies under 5 eV.", "At 633 nm, depending on the polarisation, it reflects 48% along a, 50% along b and 51% along c, a contrast of 3 points.", "Between 0.5 and 5 eV, a small sphere of it in water absorbs with its most prominent peak at 1.04 eV, where its cross-section for each volume is 6.5 μm² per μm³ and ε is −4.0 + 13i for the polarisation that absorbs most. By 5 eV that cross-section has risen further, to 48. The sphere's plasmon needs ε₁ near −3.5 and a small ε₂.", "From 3.36 eV to 3.98 eV, ε₁ is negative for one polarisation and positive for another, and that is the widest of several such stretches. But to count as hyperbolic it has to be larger in size than ε₂ in both, and no such range is 0.05 eV wide. Within that stretch it comes nearest at 3.45 eV, where ε is −2.7 + 22i along a, 2.2 + 18i along b and 0.70 + 22i along c."]}, "run_times": {"this_property": ["r²SCAN single point with independent-particle optics (8 atoms, 528 k-points, 264-point k-mesh for the optics, 120 bands, k·p interpolation between the k-points): 89 s on 4 vCPUs (AMD EPYC)."]}}